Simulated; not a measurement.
{"material": "Ge in Au", "family": "solutes and stacking faults in silver and gold", "design": {"metal": "Au", "solute": "Ge"}, "subject": "A solute's effect on the intrinsic stacking fault of an fcc metal", "method": "The DFT code: r²SCAN with PAW at 420 eV and Gaussian smearing of 0.2 eV, extrapolated to none. Periodic stacks of six close-packed layers of four atoms, with and without an intrinsic fault, have their atoms relaxed in a fixed cell, on a mesh of 15×15×5 k-points, or 17×17×6 in Cu. A solute's volume comes from the stress in a cube of 108 atoms, which the learned potential PET-OMat relaxes first. It has 6×6×6 k-points, or 3×3×3 where a solute off centre leaves too little symmetry, which moved three solutes' volumes by 0.3 to 0.8 Å³. Solutes from Ti to Co, Nb to Ru and Ta to Os are given a starting spin. If PET-OMat finds that a rattle lowers any stack with the solute, all four start from its rattled minima. Those stacks, and the ones with spin in Ag or Au, have 11×11×4 k-points, or 13×13×5 in Cu.", "check_against_measurements": {"summary": "Six pure metals' faults were compared with the medians of electron microscopy's values (among them Cockayne 1971, Stobbs 1971, Jenkins 1972, Carter 1977, Mills 1989 and Balk 2001), and the ratio between two of them was about 30% off. Five solutes' slopes were 1.6 mJ/m² off for each at.%, against 2.7 for predicting no change: Sn in Ag (Ruff 1967), and in Cu, where ours were all steeper, Al (Carter 1977 and others), Mn (Phil. Mag. A 56, 161, 1987), Zn (Howie 1961) and Ge (J. Phys. Soc. Japan 18 Suppl. II, 118, 1963), the last two being single alloys of 8 to 10 at.% that we set against other studies' pure Cu. A sixth, Mg in Al (Kritzinger 1967), whose measured change is within its own error, was missed by 36. Those slopes took the pure metal as the zero. After tests in thicker stacks the third layer replaced it, and the same five are then 0.95 mJ/m² off, which is no fresh test. Differences between solutes were tested only within Cu, while nothing checks a solute in Au or the added volume.", "properties": {"slope of the stacking-fault energy": {"bar": "missed, with an error of 1.6 mJ/m² on five solutes in Cu and Ag, which is just at the bar and beats the 2.7 of predicting no change, though counting an imprecise measurement in Al would make both about 15, and the slope's zero has since been changed", "least_change_taken_as_resolved": "2.4 mJ/m² per at.%"}}}, "limits": "All is at 0 K. The solute takes the place of a metal atom and lies at random, so it doesn't gather at the fault, and whether it would dissolve or precipitate isn't tested. Each solute has six images of itself two bond lengths away in its layer, with their spins parallel. The third layer is the slope's zero, which leaves out whatever the solute does from afar, as by swelling the lattice. For six solutes in Cu, five of them picked since their third layer lay far from the pure metal's value, stacks of twelve layers gave slopes within 1.0 mJ/m² of these with their own farthest layer as the zero, and within 2.6 with the pure metal as the zero. All four slopes that were checked in Cu were 0.4 to 1.2 mJ/m² too negative, so the sign of a slope smaller than that is unsure. A solute with spin starts from one state in each cell, and no lower one is sought. In the DFT code, another start lowered the unrelaxed stack with the solute beside the fault by 0.04 to 0.06 eV for Ti in Ag, by 0.02 for V in Au, and by under 0.01 for six other pairs. There 0.01 eV is 0.4 mJ/m² in the slope, so the sign of Ti's in Ag is unsure.", "values": [{"property": "volume that one dissolved atom adds", "value": 0.752, "unit": "Å³"}, {"property": "stacking-fault energy of the pure metal", "value": 32.428, "unit": "mJ/m²"}, {"property": "slope of the stacking-fault energy", "value": -3.837, "unit": "mJ/m² per at.%"}], "report": "Au is fcc here, with a = 4.124 Å and a bulk modulus of 153 GPa.\nIn the grain, Ge (in place of one Au, 12 neighbours at 2.92 Å and the next at 4.12) changes the volume by +0.75 Å³, or +4% of one Au atom's. The learned potential PET-OMat relaxed that cell, and r²SCAN's forces on it were too small to ask for a further step.\nAt 0 K, the intrinsic stacking fault of pure Au costs 32.4 mJ/m². With Ge as a quarter of the first, second or third layer from the fault, it costs 0.6, 20.0 or 34.3. In so thin a stack the solute's images can shift all three alike, so the third is taken as the zero. A random solution has the first two's differences from it on both sides of the fault, so each at.% changes the fault's energy by -3.84 mJ/m².\nIn the learned potential PET-OMat a rattle lowers at least one of the stacks with Ge, so DFT relaxed all four from that potential's rattled minima. Ge ends 0.00 Å from the centre of its neighbours with no fault, and 0.02, 0.02 and 0.01 Å with one.", "cells": [{"cell": "clean grain", "dft_version": "0.2.0", "k_mesh": [6, 6, 6], "energy_eV": -1421658.4147126144, "stress_GPa": [[-0.0061, 0.0, 0.0], [0.0, -0.0061, 0.0], [0.0, 0.0, -0.0061]], "total_site_moment_bohr_magnetons": 0.0, "start_made_by": "the ideal lattice", "start_angstrom": {"symbols": ["Au", "Au", "Au", "Au", "Au", "Au", "Au", "Au", "Au", "Au", "Au", "Au", "Au", "Au", "Au", "Au", "Au", "Au", "Au", "Au", "Au", "Au", "Au", "Au", "Au", "Au", "Au", "Au", "Au", "Au", "Au", "Au", "Au", "Au", "Au", "Au", "Au", "Au", "Au", "Au", "Au", "Au", "Au", "Au", "Au", "Au", "Au", "Au", "Au", "Au", "Au", "Au", "Au", "Au", "Au", "Au", "Au", "Au", "Au", "Au", "Au", "Au", "Au", "Au", "Au", "Au", "Au", "Au", "Au", "Au", "Au", "Au", "Au", "Au", "Au", "Au", "Au", "Au", "Au", "Au", "Au", "Au", "Au", "Au", "Au", "Au", "Au", "Au", "Au", "Au", "Au", "Au", "Au", "Au", "Au", "Au", "Au", "Au", "Au", "Au", "Au", "Au", "Au", "Au", "Au", "Au", "Au", "Au"], "cell": [[12.3729, 0.0, 0.0], [0.0, 12.3729, 0.0], [0.0, 0.0, 12.3729]], "positions": [[0.0, 0.0, 0.0], [0.0, 2.06215, 2.06215], [2.06215, 0.0, 2.06215], [2.06215, 2.06215, 0.0], [0.0, 0.0, 4.1243], [0.0, 2.06215, 6.18645], [2.06215, 0.0, 6.18645], [2.06215, 2.06215, 4.1243], [0.0, 0.0, 8.2486], [0.0, 2.06215, 10.31075], [2.06215, 0.0, 10.31075], [2.06215, 2.06215, 8.2486], [0.0, 4.1243, 0.0], [0.0, 6.18645, 2.06215], [2.06215, 4.1243, 2.06215], [2.06215, 6.18645, 0.0], [0.0, 4.1243, 4.1243], [0.0, 6.18645, 6.18645], [2.06215, 4.1243, 6.18645], [2.06215, 6.18645, 4.1243], [0.0, 4.1243, 8.2486], [0.0, 6.18645, 10.31075], [2.06215, 4.1243, 10.31075], [2.06215, 6.18645, 8.2486], [0.0, 8.2486, 0.0], [0.0, 10.31075, 2.06215], [2.06215, 8.2486, 2.06215], [2.06215, 10.31075, 0.0], [0.0, 8.2486, 4.1243], [0.0, 10.31075, 6.18645], [2.06215, 8.2486, 6.18645], [2.06215, 10.31075, 4.1243], [0.0, 8.2486, 8.2486], [0.0, 10.31075, 10.31075], [2.06215, 8.2486, 10.31075], [2.06215, 10.31075, 8.2486], [4.1243, 0.0, 0.0], [4.1243, 2.06215, 2.06215], [6.18645, 0.0, 2.06215], [6.18645, 2.06215, 0.0], [4.1243, 0.0, 4.1243], [4.1243, 2.06215, 6.18645], [6.18645, 0.0, 6.18645], [6.18645, 2.06215, 4.1243], [4.1243, 0.0, 8.2486], [4.1243, 2.06215, 10.31075], [6.18645, 0.0, 10.31075], [6.18645, 2.06215, 8.2486], [4.1243, 4.1243, 0.0], [4.1243, 6.18645, 2.06215], [6.18645, 4.1243, 2.06215], [6.18645, 6.18645, 0.0], [4.1243, 4.1243, 4.1243], [4.1243, 6.18645, 6.18645], [6.18645, 4.1243, 6.18645], [6.18645, 6.18645, 4.1243], [4.1243, 4.1243, 8.2486], [4.1243, 6.18645, 10.31075], [6.18645, 4.1243, 10.31075], [6.18645, 6.18645, 8.2486], [4.1243, 8.2486, 0.0], [4.1243, 10.31075, 2.06215], [6.18645, 8.2486, 2.06215], [6.18645, 10.31075, 0.0], [4.1243, 8.2486, 4.1243], [4.1243, 10.31075, 6.18645], [6.18645, 8.2486, 6.18645], [6.18645, 10.31075, 4.1243], [4.1243, 8.2486, 8.2486], [4.1243, 10.31075, 10.31075], [6.18645, 8.2486, 10.31075], [6.18645, 10.31075, 8.2486], [8.2486, 0.0, 0.0], [8.2486, 2.06215, 2.06215], [10.31075, 0.0, 2.06215], [10.31075, 2.06215, 0.0], [8.2486, 0.0, 4.1243], [8.2486, 2.06215, 6.18645], [10.31075, 0.0, 6.18645], [10.31075, 2.06215, 4.1243], [8.2486, 0.0, 8.2486], [8.2486, 2.06215, 10.31075], [10.31075, 0.0, 10.31075], [10.31075, 2.06215, 8.2486], [8.2486, 4.1243, 0.0], [8.2486, 6.18645, 2.06215], [10.31075, 4.1243, 2.06215], [10.31075, 6.18645, 0.0], [8.2486, 4.1243, 4.1243], [8.2486, 6.18645, 6.18645], [10.31075, 4.1243, 6.18645], [10.31075, 6.18645, 4.1243], [8.2486, 4.1243, 8.2486], [8.2486, 6.18645, 10.31075], [10.31075, 4.1243, 10.31075], [10.31075, 6.18645, 8.2486], [8.2486, 8.2486, 0.0], [8.2486, 10.31075, 2.06215], [10.31075, 8.2486, 2.06215], [10.31075, 10.31075, 0.0], [8.2486, 8.2486, 4.1243], [8.2486, 10.31075, 6.18645], [10.31075, 8.2486, 6.18645], [10.31075, 10.31075, 4.1243], [8.2486, 8.2486, 8.2486], [8.2486, 10.31075, 10.31075], [10.31075, 8.2486, 10.31075], [10.31075, 10.31075, 8.2486]]}, "relaxed_by_dft_angstrom": {"symbols": ["Au", "Au", "Au", "Au", "Au", "Au", "Au", "Au", "Au", "Au", "Au", "Au", "Au", "Au", "Au", "Au", "Au", "Au", "Au", "Au", "Au", "Au", "Au", "Au", "Au", "Au", "Au", "Au", "Au", "Au", "Au", "Au", "Au", "Au", "Au", "Au", "Au", "Au", "Au", "Au", "Au", "Au", "Au", "Au", "Au", "Au", "Au", "Au", "Au", "Au", "Au", "Au", "Au", "Au", "Au", "Au", "Au", "Au", "Au", "Au", "Au", "Au", "Au", "Au", "Au", "Au", "Au", "Au", "Au", "Au", "Au", "Au", "Au", "Au", "Au", "Au", "Au", "Au", "Au", "Au", "Au", "Au", "Au", "Au", "Au", "Au", "Au", "Au", "Au", "Au", "Au", "Au", "Au", "Au", "Au", "Au", "Au", "Au", "Au", "Au", "Au", "Au", "Au", "Au", "Au", "Au", "Au", "Au"], "cell": [[12.3729, 0.0, 0.0], [0.0, 12.3729, 0.0], [0.0, 0.0, 12.3729]], "positions": [[0.0, 0.0, 0.0], [0.0, 2.06215, 2.06215], [2.06215, 0.0, 2.06215], [2.06215, 2.06215, 0.0], [0.0, 0.0, 4.1243], [0.0, 2.06215, 6.18645], [2.06215, 0.0, 6.18645], [2.06215, 2.06215, 4.1243], [0.0, 0.0, 8.2486], [0.0, 2.06215, 10.31075], [2.06215, 0.0, 10.31075], [2.06215, 2.06215, 8.2486], [0.0, 4.1243, 0.0], [0.0, 6.18645, 2.06215], [2.06215, 4.1243, 2.06215], [2.06215, 6.18645, 0.0], [0.0, 4.1243, 4.1243], [0.0, 6.18645, 6.18645], [2.06215, 4.1243, 6.18645], [2.06215, 6.18645, 4.1243], [0.0, 4.1243, 8.2486], [0.0, 6.18645, 10.31075], [2.06215, 4.1243, 10.31075], [2.06215, 6.18645, 8.2486], [0.0, 8.2486, 0.0], [0.0, 10.31075, 2.06215], [2.06215, 8.2486, 2.06215], [2.06215, 10.31075, 0.0], [0.0, 8.2486, 4.1243], [0.0, 10.31075, 6.18645], [2.06215, 8.2486, 6.18645], [2.06215, 10.31075, 4.1243], [0.0, 8.2486, 8.2486], [0.0, 10.31075, 10.31075], [2.06215, 8.2486, 10.31075], [2.06215, 10.31075, 8.2486], [4.1243, 0.0, 0.0], [4.1243, 2.06215, 2.06215], [6.18645, 0.0, 2.06215], [6.18645, 2.06215, 0.0], [4.1243, 0.0, 4.1243], [4.1243, 2.06215, 6.18645], [6.18645, 0.0, 6.18645], [6.18645, 2.06215, 4.1243], [4.1243, 0.0, 8.2486], [4.1243, 2.06215, 10.31075], [6.18645, 0.0, 10.31075], [6.18645, 2.06215, 8.2486], [4.1243, 4.1243, 0.0], [4.1243, 6.18645, 2.06215], [6.18645, 4.1243, 2.06215], [6.18645, 6.18645, 0.0], [4.1243, 4.1243, 4.1243], [4.1243, 6.18645, 6.18645], [6.18645, 4.1243, 6.18645], [6.18645, 6.18645, 4.1243], [4.1243, 4.1243, 8.2486], [4.1243, 6.18645, 10.31075], [6.18645, 4.1243, 10.31075], [6.18645, 6.18645, 8.2486], [4.1243, 8.2486, 0.0], [4.1243, 10.31075, 2.06215], [6.18645, 8.2486, 2.06215], [6.18645, 10.31075, 0.0], [4.1243, 8.2486, 4.1243], [4.1243, 10.31075, 6.18645], [6.18645, 8.2486, 6.18645], [6.18645, 10.31075, 4.1243], [4.1243, 8.2486, 8.2486], [4.1243, 10.31075, 10.31075], [6.18645, 8.2486, 10.31075], [6.18645, 10.31075, 8.2486], [8.2486, 0.0, 0.0], [8.2486, 2.06215, 2.06215], [10.31075, 0.0, 2.06215], [10.31075, 2.06215, 0.0], [8.2486, 0.0, 4.1243], [8.2486, 2.06215, 6.18645], [10.31075, 0.0, 6.18645], [10.31075, 2.06215, 4.1243], [8.2486, 0.0, 8.2486], [8.2486, 2.06215, 10.31075], [10.31075, 0.0, 10.31075], [10.31075, 2.06215, 8.2486], [8.2486, 4.1243, 0.0], [8.2486, 6.18645, 2.06215], [10.31075, 4.1243, 2.06215], [10.31075, 6.18645, 0.0], [8.2486, 4.1243, 4.1243], [8.2486, 6.18645, 6.18645], [10.31075, 4.1243, 6.18645], [10.31075, 6.18645, 4.1243], [8.2486, 4.1243, 8.2486], [8.2486, 6.18645, 10.31075], [10.31075, 4.1243, 10.31075], [10.31075, 6.18645, 8.2486], [8.2486, 8.2486, 0.0], [8.2486, 10.31075, 2.06215], [10.31075, 8.2486, 2.06215], [10.31075, 10.31075, 0.0], [8.2486, 8.2486, 4.1243], [8.2486, 10.31075, 6.18645], [10.31075, 8.2486, 6.18645], [10.31075, 10.31075, 4.1243], [8.2486, 8.2486, 8.2486], [8.2486, 10.31075, 10.31075], [10.31075, 8.2486, 10.31075], [10.31075, 10.31075, 8.2486]]}}, {"cell": "grain with one Ge", "site": "in place of one Au, 12 neighbours at 2.92 Å and the next at 4.12", "energy_from_the_grain_eV": 0.0, "k_mesh": [6, 6, 6], "energy_eV": -1412797.135276026, "stress_GPa": [[-0.0668, -0.0, -0.0], [-0.0, -0.0668, -0.0], [-0.0, -0.0, -0.0668]], "total_site_moment_bohr_magnetons": 0.0, "start_made_by": "relaxation in the learned potential PET-OMat", "start_angstrom": {"symbols": ["Ge", "Au", "Au", "Au", "Au", "Au", "Au", "Au", "Au", "Au", "Au", "Au", "Au", "Au", "Au", "Au", "Au", "Au", "Au", "Au", "Au", "Au", "Au", "Au", "Au", "Au", "Au", "Au", "Au", "Au", "Au", "Au", "Au", "Au", "Au", "Au", "Au", "Au", "Au", "Au", "Au", "Au", "Au", "Au", "Au", "Au", "Au", "Au", "Au", "Au", "Au", "Au", "Au", "Au", "Au", "Au", "Au", "Au", "Au", "Au", "Au", "Au", "Au", "Au", "Au", "Au", "Au", "Au", "Au", "Au", "Au", "Au", "Au", "Au", "Au", "Au", "Au", "Au", "Au", "Au", "Au", "Au", "Au", "Au", "Au", "Au", "Au", "Au", "Au", "Au", "Au", "Au", "Au", "Au", "Au", "Au", "Au", "Au", "Au", "Au", "Au", "Au", "Au", "Au", "Au", "Au", "Au", "Au"], "cell": [[12.3729, 0.0, 0.0], [0.0, 12.3729, 0.0], [0.0, 0.0, 12.3729]], "positions": [[0.001142, 0.002503, 0.005775], [0.001142, 2.06612, 2.069392], [2.064758, 0.002503, 2.069392], [2.064758, 2.06612, 0.005775], [0.001142, 0.002503, 4.127114], [0.001142, 2.063632, 6.192225], [2.06227, 0.002503, 6.192225], [2.064673, 2.066035, 4.131726], [0.001142, 0.002503, 8.257336], [0.001142, 2.06612, 10.315058], [2.064758, 0.002503, 10.315058], [2.064673, 2.066035, 8.252724], [0.001142, 4.123842, 0.005775], [0.001142, 6.188953, 2.066904], [2.064673, 4.128454, 2.069307], [2.06227, 6.188953, 0.005775], [0.001142, 4.131637, 4.134909], [0.001142, 6.188953, 6.192225], [2.064362, 4.127368, 6.192225], [2.064362, 6.188953, 4.13064], [0.001142, 4.131637, 8.249541], [0.001142, 6.188953, 10.317546], [2.064673, 4.128454, 10.315143], [2.064362, 6.188953, 8.25381], [0.001142, 8.254064, 0.005775], [0.001142, 10.311786, 2.069392], [2.064673, 8.249452, 2.069307], [2.064758, 10.311786, 0.005775], [0.001142, 8.246269, 4.134909], [0.001142, 10.314274, 6.192225], [2.064362, 8.250538, 6.192225], [2.064673, 10.311871, 4.131726], [0.001142, 8.246269, 8.249541], [0.001142, 10.311786, 10.315058], [2.064673, 8.249452, 10.315143], [2.064673, 10.311871, 8.252724], [4.122481, 0.002503, 0.005775], [4.127093, 2.066035, 2.069307], [6.187592, 0.002503, 2.066904], [6.187592, 2.063632, 0.005775], [4.130275, 0.002503, 4.134909], [4.126007, 2.065724, 6.192225], [6.187592, 0.002503, 6.192225], [6.187592, 2.065724, 4.13064], [4.130275, 0.002503, 8.249541], [4.127093, 2.066035, 10.315143], [6.187592, 0.002503, 10.317546], [6.187592, 2.065724, 8.25381], [4.130275, 4.131637, 0.005775], [4.126007, 6.188953, 2.068996], [6.187592, 4.127368, 2.068996], [6.187592, 6.188953, 0.005775], [4.126029, 4.127391, 4.130663], [4.126146, 6.188953, 6.192225], [6.187592, 4.127507, 6.192225], [6.187592, 6.188953, 4.130779], [4.126029, 4.127391, 8.253787], [4.126007, 6.188953, 10.315454], [6.187592, 4.127368, 10.315454], [6.187592, 6.188953, 8.253671], [4.130275, 8.246269, 0.005775], [4.127093, 10.311871, 2.069307], [6.187592, 8.250538, 2.068996], [6.187592, 10.314274, 0.005775], [4.126029, 8.250515, 4.130663], [4.126007, 10.312183, 6.192225], [6.187592, 8.250399, 6.192225], [6.187592, 10.312183, 4.13064], [4.126029, 8.250515, 8.253787], [4.127093, 10.311871, 10.315143], [6.187592, 8.250538, 10.315454], [6.187592, 10.312183, 8.25381], [8.252702, 0.002503, 0.005775], [8.24809, 2.066035, 2.069307], [10.310425, 0.002503, 2.069392], [10.310425, 2.06612, 0.005775], [8.244908, 0.002503, 4.134909], [8.249177, 2.065724, 6.192225], [10.312913, 0.002503, 6.192225], [10.31051, 2.066035, 4.131726], [8.244908, 0.002503, 8.249541], [8.24809, 2.066035, 10.315143], [10.310425, 0.002503, 10.315058], [10.31051, 2.066035, 8.252724], [8.244908, 4.131637, 0.005775], [8.249177, 6.188953, 2.068996], [10.31051, 4.128454, 2.069307], [10.312913, 6.188953, 0.005775], [8.249154, 4.127391, 4.130663], [8.249037, 6.188953, 6.192225], [10.310821, 4.127368, 6.192225], [10.310821, 6.188953, 4.13064], [8.249154, 4.127391, 8.253787], [8.249177, 6.188953, 10.315454], [10.31051, 4.128454, 10.315143], [10.310821, 6.188953, 8.25381], [8.244908, 8.246269, 0.005775], [8.24809, 10.311871, 2.069307], [10.31051, 8.249452, 2.069307], [10.310425, 10.311786, 0.005775], [8.249154, 8.250515, 4.130663], [8.249177, 10.312183, 6.192225], [10.310821, 8.250538, 6.192225], [10.31051, 10.311871, 4.131726], [8.249154, 8.250515, 8.253787], [8.24809, 10.311871, 10.315143], [10.31051, 8.249452, 10.315143], [10.31051, 10.311871, 8.252724]]}, "relaxed_by_dft_angstrom": {"symbols": ["Ge", "Au", "Au", "Au", "Au", "Au", "Au", "Au", "Au", "Au", "Au", "Au", "Au", "Au", "Au", "Au", "Au", "Au", "Au", "Au", "Au", "Au", "Au", "Au", "Au", "Au", "Au", "Au", "Au", "Au", "Au", "Au", "Au", "Au", "Au", "Au", "Au", "Au", "Au", "Au", "Au", "Au", "Au", "Au", "Au", "Au", "Au", "Au", "Au", "Au", "Au", "Au", "Au", "Au", "Au", "Au", "Au", "Au", "Au", "Au", "Au", "Au", "Au", "Au", "Au", "Au", "Au", "Au", "Au", "Au", "Au", "Au", "Au", "Au", "Au", "Au", "Au", "Au", "Au", "Au", "Au", "Au", "Au", "Au", "Au", "Au", "Au", "Au", "Au", "Au", "Au", "Au", "Au", "Au", "Au", "Au", "Au", "Au", "Au", "Au", "Au", "Au", "Au", "Au", "Au", "Au", "Au", "Au"], "cell": [[12.3729, 0.0, 0.0], [0.0, 12.3729, 0.0], [0.0, 0.0, 12.3729]], "positions": [[0.001142, 0.002503, 0.005775], [0.001142, 2.06612, 2.069392], [2.064759, 0.002503, 2.069392], [2.064759, 2.06612, 0.005775], [0.001142, 0.002503, 4.127114], [0.001142, 2.063632, 6.192225], [2.062271, 0.002503, 6.192225], [2.064674, 2.066035, 4.131726], [0.001142, 0.002503, 8.257336], [0.001142, 2.06612, 10.315058], [2.064759, 0.002503, 10.315058], [2.064674, 2.066035, 8.252724], [0.001142, 4.123842, 0.005775], [0.001142, 6.188953, 2.066904], [2.064674, 4.128454, 2.069307], [2.062271, 6.188953, 0.005775], [0.001142, 4.131637, 4.134909], [0.001142, 6.188953, 6.192225], [2.064362, 4.127368, 6.192225], [2.064362, 6.188953, 4.13064], [0.001142, 4.131637, 8.249541], [0.001142, 6.188953, 10.317546], [2.064674, 4.128454, 10.315143], [2.064362, 6.188953, 8.25381], [0.001142, 8.254064, 0.005775], [0.001142, 10.311786, 2.069392], [2.064674, 8.249452, 2.069307], [2.064759, 10.311786, 0.005775], [0.001142, 8.246269, 4.134909], [0.001142, 10.314274, 6.192225], [2.064362, 8.250538, 6.192225], [2.064674, 10.311871, 4.131726], [0.001142, 8.246269, 8.249541], [0.001142, 10.311786, 10.315058], [2.064674, 8.249452, 10.315143], [2.064674, 10.311871, 8.252724], [4.122481, 0.002503, 0.005775], [4.127093, 2.066035, 2.069307], [6.187592, 0.002503, 2.066904], [6.187592, 2.063632, 0.005775], [4.130276, 0.002503, 4.134909], [4.126007, 2.065724, 6.192225], [6.187592, 0.002503, 6.192225], [6.187592, 2.065724, 4.13064], [4.130276, 0.002503, 8.249541], [4.127093, 2.066035, 10.315143], [6.187592, 0.002503, 10.317546], [6.187592, 2.065724, 8.25381], [4.130276, 4.131637, 0.005775], [4.126007, 6.188953, 2.068996], [6.187592, 4.127368, 2.068996], [6.187592, 6.188953, 0.005775], [4.12603, 4.127391, 4.130663], [4.126146, 6.188953, 6.192225], [6.187592, 4.127507, 6.192225], [6.187592, 6.188953, 4.130779], [4.12603, 4.127391, 8.253787], [4.126007, 6.188953, 10.315454], [6.187592, 4.127368, 10.315454], [6.187592, 6.188953, 8.253671], [4.130276, 8.246269, 0.005775], [4.127093, 10.311871, 2.069307], [6.187592, 8.250538, 2.068996], [6.187592, 10.314274, 0.005775], [4.12603, 8.250515, 4.130663], [4.126007, 10.312182, 6.192225], [6.187592, 8.250399, 6.192225], [6.187592, 10.312182, 4.13064], [4.12603, 8.250515, 8.253787], [4.127093, 10.311871, 10.315143], [6.187592, 8.250538, 10.315454], [6.187592, 10.312182, 8.25381], [8.252703, 0.002503, 0.005775], [8.248091, 2.066035, 2.069307], [10.310425, 0.002503, 2.069392], [10.310425, 2.06612, 0.005775], [8.244908, 0.002503, 4.134909], [8.249177, 2.065724, 6.192225], [10.312913, 0.002503, 6.192225], [10.31051, 2.066035, 4.131726], [8.244908, 0.002503, 8.249541], [8.248091, 2.066035, 10.315143], [10.310425, 0.002503, 10.315058], [10.31051, 2.066035, 8.252724], [8.244908, 4.131637, 0.005775], [8.249177, 6.188953, 2.068996], [10.31051, 4.128454, 2.069307], [10.312913, 6.188953, 0.005775], [8.249154, 4.127391, 4.130663], [8.249038, 6.188953, 6.192225], [10.310821, 4.127368, 6.192225], [10.310821, 6.188953, 4.13064], [8.249154, 4.127391, 8.253787], [8.249177, 6.188953, 10.315454], [10.31051, 4.128454, 10.315143], [10.310821, 6.188953, 8.25381], [8.244908, 8.246269, 0.005775], [8.248091, 10.311871, 2.069307], [10.31051, 8.249452, 2.069307], [10.310425, 10.311786, 0.005775], [8.249154, 8.250515, 4.130663], [8.249177, 10.312182, 6.192225], [10.310821, 8.250538, 6.192225], [10.31051, 10.311871, 4.131726], [8.249154, 8.250515, 8.253787], [8.248091, 10.311871, 10.315143], [10.31051, 8.249452, 10.315143], [10.31051, 10.311871, 8.252724]]}}, {"cell": "close-packed stack, pure, with no fault", "dft_version": "0.2.0", "k_mesh": [15, 15, 5], "energy_eV": -315924.10330173257, "stress_GPa": [[-0.015, 0.0, -0.0], [0.0, -0.015, -0.0], [-0.0, -0.0, -0.097]], "total_site_moment_bohr_magnetons": 0.0, "start_made_by": "the ideal lattice", "start_angstrom": {"symbols": ["Au", "Au", "Au", "Au", "Au", "Au", "Au", "Au", "Au", "Au", "Au", "Au", "Au", "Au", "Au", "Au", "Au", "Au", "Au", "Au", "Au", "Au", "Au", "Au"], "cell": [[5.832217, -0.0, -0.0], [2.916108, 5.050848, -0.0], [0.0, -0.0, 14.285955]], "positions": [[0.0, 0.0, 0.0], [1.458054, 2.525424, -0.0], [2.916108, -0.0, -0.0], [4.374163, 2.525424, -0.0], [1.458054, 0.841808, 2.380993], [2.916108, 3.367232, 2.380993], [4.374163, 0.841808, 2.380993], [5.832217, 3.367232, 2.380993], [2.916108, 1.683616, 4.761985], [4.374163, 4.20904, 4.761985], [5.832217, 1.683616, 4.761985], [7.290271, 4.20904, 4.761985], [4.374163, 2.525424, 7.142978], [2.916108, -0.0, 7.142978], [1.458054, 2.525424, 7.142978], [-0.0, -0.0, 7.142978], [5.832217, 3.367232, 9.52397], [4.374163, 0.841808, 9.52397], [2.916108, 3.367232, 9.52397], [1.458054, 0.841808, 9.52397], [7.290271, 4.20904, 11.904963], [5.832217, 1.683616, 11.904963], [4.374163, 4.20904, 11.904963], [2.916108, 1.683616, 11.904963]]}, "relaxed_by_dft_angstrom": {"symbols": ["Au", "Au", "Au", "Au", "Au", "Au", "Au", "Au", "Au", "Au", "Au", "Au", "Au", "Au", "Au", "Au", "Au", "Au", "Au", "Au", "Au", "Au", "Au", "Au"], "cell": [[5.832217, 0.0, 0.0], [2.916108, 5.050848, 0.0], [0.0, 0.0, 14.285955]], "positions": [[0.0, 0.0, 0.0], [1.458054, 2.525424, 0.0], [2.916109, 0.0, 0.0], [4.374163, 2.525424, 0.0], [1.458054, 0.841808, 2.380993], [2.916108, 3.367232, 2.380993], [4.374163, 0.841808, 2.380993], [5.832217, 3.367232, 2.380993], [2.916108, 1.683616, 4.761985], [4.374162, 4.20904, 4.761985], [5.832217, 1.683616, 4.761985], [7.290271, 4.20904, 4.761985], [4.374163, 2.525424, 7.142978], [2.916109, 0.0, 7.142978], [1.458054, 2.525424, 7.142978], [0.0, 0.0, 7.142978], [5.832217, 3.367232, 9.52397], [4.374163, 0.841808, 9.52397], [2.916108, 3.367232, 9.52397], [1.458054, 0.841808, 9.52397], [7.290271, 4.20904, 11.904963], [5.832217, 1.683616, 11.904963], [4.374162, 4.20904, 11.904963], [2.916108, 1.683616, 11.904963]]}}, {"cell": "close-packed stack, pure, with a fault", "dft_version": "0.2.0", "k_mesh": [15, 15, 5], "energy_eV": -315924.04367956345, "stress_GPa": [[0.1428, 0.0055, 0.0061], [0.0055, 0.1492, -0.0035], [0.0061, -0.0035, -0.6227]], "total_site_moment_bohr_magnetons": 0.0, "start_made_by": "the ideal lattice", "start_angstrom": {"symbols": ["Au", "Au", "Au", "Au", "Au", "Au", "Au", "Au", "Au", "Au", "Au", "Au", "Au", "Au", "Au", "Au", "Au", "Au", "Au", "Au", "Au", "Au", "Au", "Au"], "cell": [[5.832217, -0.0, -0.0], [2.916108, 5.050848, -0.0], [-1.458054, 0.841808, 14.285955]], "positions": [[0.0, 0.0, 0.0], [1.458054, 2.525424, -0.0], [2.916108, -0.0, -0.0], [4.374163, 2.525424, -0.0], [1.458054, 0.841808, 2.380993], [2.916108, 3.367232, 2.380993], [4.374163, 0.841808, 2.380993], [5.832217, 3.367232, 2.380993], [2.916108, 1.683616, 4.761985], [4.374163, 4.20904, 4.761985], [5.832217, 1.683616, 4.761985], [7.290271, 4.20904, 4.761985], [4.374163, 2.525424, 7.142978], [5.832217, 5.050848, 7.142978], [1.458054, 2.525424, 7.142978], [2.916108, 5.050848, 7.142978], [5.832217, 3.367232, 9.52397], [4.374163, 0.841808, 9.52397], [2.916108, 3.367232, 9.52397], [1.458054, 0.841808, 9.52397], [1.458054, 4.20904, 11.904963], [0.0, 1.683616, 11.904963], [4.374163, 4.20904, 11.904963], [2.916108, 1.683616, 11.904963]]}, "relaxed_by_dft_angstrom": {"symbols": ["Au", "Au", "Au", "Au", "Au", "Au", "Au", "Au", "Au", "Au", "Au", "Au", "Au", "Au", "Au", "Au", "Au", "Au", "Au", "Au", "Au", "Au", "Au", "Au"], "cell": [[5.832217, 0.0, 0.0], [2.916108, 5.050848, 0.0], [-1.458054, 0.841808, 14.285955]], "positions": [[-7.6e-05, 4.4e-05, 0.008715], [1.457978, 2.525468, 0.008715], [2.916033, 4.4e-05, 0.008715], [4.374087, 2.525468, 0.008715], [1.45807, 0.841799, 2.394103], [2.916124, 3.367223, 2.394103], [4.374178, 0.841799, 2.394103], [5.832232, 3.367223, 2.394103], [2.916099, 1.683621, 4.766628], [4.374153, 4.209045, 4.766628], [5.832208, 1.683621, 4.766628], [7.290262, 4.209045, 4.766628], [4.374172, 2.525419, 7.138335], [5.832226, 5.050843, 7.138335], [1.458063, 2.525419, 7.138335], [2.916117, 5.050843, 7.138335], [5.832201, 3.367241, 9.51086], [4.374147, 0.841817, 9.51086], [2.916093, 3.367241, 9.51086], [1.458039, 0.841817, 9.51086], [1.45813, 4.208996, 11.896248], [7.6e-05, 1.683572, 11.896248], [4.374238, 4.208996, 11.896248], [2.916184, 1.683572, 11.896248]]}}, {"cell": "close-packed stack, one Ge, with no fault", "k_mesh": [11, 11, 4], "energy_eV": -307062.8608000092, "stress_GPa": [[-0.0877, -0.0, -0.0], [-0.0, -0.0877, 0.0], [-0.0, 0.0, -0.4408]], "total_site_moment_bohr_magnetons": 0.0, "start_made_by": "relaxation in the learned potential PET-OMat", "start_angstrom": {"symbols": ["Ge", "Au", "Au", "Au", "Au", "Au", "Au", "Au", "Au", "Au", "Au", "Au", "Au", "Au", "Au", "Au", "Au", "Au", "Au", "Au", "Au", "Au", "Au", "Au"], "cell": [[5.836459, 0.0, 0.0], [2.91823, 5.054522, 0.0], [0.0, 0.0, 14.296347]], "positions": [[-0.012626, -0.014482, -0.005566], [1.343346, 2.334131, -0.005566], [3.111888, -0.014482, -0.005566], [4.261576, 2.691426, -0.005566], [1.466116, 0.796149, 2.396743], [2.86826, 3.354096, 2.396743], [4.382434, 0.86083, 2.396743], [5.823833, 3.355199, 2.365807], [2.905603, 1.670358, 4.785005], [4.366364, 4.195059, 4.766229], [5.825228, 1.673064, 4.766229], [7.279907, 4.197475, 4.766229], [4.363172, 2.515456, 7.142607], [2.908695, -0.014482, 7.142607], [1.444943, 2.510101, 7.142607], [-0.012626, -0.014482, 7.142607], [5.823833, 3.355199, 9.500209], [4.361678, 0.828083, 9.518986], [2.906998, 3.352493, 9.518986], [1.448134, 0.830499, 9.518986], [7.300664, 4.164727, 11.888471], [5.786489, 1.671461, 11.888471], [4.384345, 4.229408, 11.888471], [2.905603, 1.670358, 11.919407]]}, "relaxed_by_dft_angstrom": {"symbols": ["Ge", "Au", "Au", "Au", "Au", "Au", "Au", "Au", "Au", "Au", "Au", "Au", "Au", "Au", "Au", "Au", "Au", "Au", "Au", "Au", "Au", "Au", "Au", "Au"], "cell": [[5.836459, 0.0, 0.0], [2.91823, 5.054522, 0.0], [0.0, 0.0, 14.296347]], "positions": [[-0.012626, -0.014482, -0.005566], [1.334905, 2.31951, -0.005566], [3.12877, -0.014482, -0.005566], [4.253135, 2.706047, -0.005566], [1.4638, 0.799411, 2.389915], [2.872242, 3.35447, 2.389915], [4.380767, 0.857194, 2.389915], [5.823833, 3.355199, 2.375574], [2.905603, 1.670358, 4.780547], [4.365057, 4.19731, 4.766401], [5.823932, 1.670807, 4.766401], [7.28251, 4.197481, 4.766401], [4.363447, 2.51498, 7.142607], [2.908145, -0.014482, 7.142607], [1.445218, 2.510578, 7.142607], [-0.012626, -0.014482, 7.142607], [5.823833, 3.355199, 9.504667], [4.36428, 0.828076, 9.518813], [2.905702, 3.354751, 9.518813], [1.446827, 0.828248, 9.518813], [7.298997, 4.168363, 11.8953], [5.790472, 1.671087, 11.8953], [4.38203, 4.226147, 11.8953], [2.905603, 1.670358, 11.90964]]}}, {"cell": "close-packed stack, one Ge in layer 1 from a fault", "k_mesh": [11, 11, 4], "energy_eV": -307062.8597026657, "stress_GPa": [[0.025, 0.0002, -0.0085], [0.0002, 0.0331, 0.0046], [-0.0085, 0.0046, -0.5191]], "total_site_moment_bohr_magnetons": 0.0, "start_made_by": "relaxation in the learned potential PET-OMat", "start_angstrom": {"symbols": ["Ge", "Au", "Au", "Au", "Au", "Au", "Au", "Au", "Au", "Au", "Au", "Au", "Au", "Au", "Au", "Au", "Au", "Au", "Au", "Au", "Au", "Au", "Au", "Au"], "cell": [[5.836459, 0.0, 0.0], [2.91823, 5.054522, 0.0], [-1.459115, 0.84242, 14.296347]], "positions": [[-0.005233, 0.015441, 0.014135], [1.352258, 2.35853, 0.006693], [3.122481, 0.019772, 0.007088], [4.262747, 2.720635, 0.00737], [1.470057, 0.824344, 2.410528], [2.876289, 3.381484, 2.410777], [4.386992, 0.885857, 2.412218], [5.829027, 3.38291, 2.372931], [2.909254, 1.698983, 4.798126], [4.371942, 4.222455, 4.778171], [5.830641, 1.702211, 4.774388], [7.282834, 4.22335, 4.774243], [4.372198, 2.542135, 7.152388], [5.829793, 5.066146, 7.152875], [1.447131, 2.540533, 7.158537], [2.907811, 5.066595, 7.14519], [5.824591, 3.384032, 9.528309], [4.36974, 0.8556, 9.51724], [2.91187, 3.38448, 9.520568], [1.451017, 0.851576, 9.520488], [1.418409, 4.225772, 11.897575], [0.005954, 1.667528, 11.897969], [4.367874, 4.225665, 11.930854], [2.926993, 1.724455, 11.895724]]}, "relaxed_by_dft_angstrom": {"symbols": ["Ge", "Au", "Au", "Au", "Au", "Au", "Au", "Au", "Au", "Au", "Au", "Au", "Au", "Au", "Au", "Au", "Au", "Au", "Au", "Au", "Au", "Au", "Au", "Au"], "cell": [[5.836459, 0.0, 0.0], [2.91823, 5.054522, 0.0], [-1.459115, 0.84242, 14.296347]], "positions": [[-0.006211, 0.013652, -0.007592], [1.344502, 2.349569, 0.012162], [3.131688, 0.013679, 0.014558], [4.260858, 2.729979, 0.012819], [1.465913, 0.826189, 2.40785], [2.878226, 3.386105, 2.407176], [4.386971, 0.884449, 2.411085], [5.829036, 3.383363, 2.380433], [2.909383, 1.699385, 4.793131], [4.370928, 4.223066, 4.7802], [5.831295, 1.700624, 4.776851], [7.28457, 4.223828, 4.776401], [4.37136, 2.540956, 7.150998], [5.830017, 5.066464, 7.150773], [1.447604, 2.540478, 7.156051], [2.90757, 5.067425, 7.148707], [5.824385, 3.383282, 9.524197], [4.368704, 0.855629, 9.519131], [2.911445, 3.384545, 9.51999], [1.451868, 0.851645, 9.51977], [1.418634, 4.224261, 11.900637], [0.008876, 1.670004, 11.900426], [4.368724, 4.225764, 11.926318], [2.926322, 1.72615, 11.902314]]}}, {"cell": "close-packed stack, one Ge in layer 2 from a fault", "k_mesh": [11, 11, 4], "energy_eV": -307062.8240411821, "stress_GPa": [[0.0781, 0.0006, -0.0101], [0.0006, 0.0803, 0.0026], [-0.0101, 0.0026, -0.7344]], "total_site_moment_bohr_magnetons": 0.0, "start_made_by": "relaxation in the learned potential PET-OMat", "start_angstrom": {"symbols": ["Au", "Au", "Au", "Au", "Ge", "Au", "Au", "Au", "Au", "Au", "Au", "Au", "Au", "Au", "Au", "Au", "Au", "Au", "Au", "Au", "Au", "Au", "Au", "Au"], "cell": [[5.836459, 0.0, 0.0], [2.91823, 5.054522, 0.0], [-1.459115, 0.84242, 14.296347]], "positions": [[0.010661, -0.016021, -0.004015], [1.416755, 2.539704, -0.005369], [2.930063, 0.043397, -0.010751], [4.370972, 2.540935, 0.016796], [1.447632, 0.857896, 2.398674], [2.806277, 3.206965, 2.393015], [4.56911, 0.857379, 2.391992], [5.724453, 3.562341, 2.390737], [2.93244, 1.664726, 4.790989], [4.333165, 4.222673, 4.789763], [5.847644, 1.730419, 4.787271], [7.287723, 4.224977, 4.762041], [4.371149, 2.540002, 7.178489], [5.829995, 5.063726, 7.160678], [1.454432, 2.541877, 7.153399], [2.907298, 5.067725, 7.15367], [5.832376, 3.38414, 9.532455], [4.371313, 0.853419, 9.532231], [2.906939, 3.382945, 9.527982], [1.449817, 0.854507, 9.526522], [1.453256, 4.224538, 11.910064], [-0.007939, 1.698598, 11.903611], [4.366527, 4.223352, 11.902143], [2.910618, 1.700263, 11.901991]]}, "relaxed_by_dft_angstrom": {"symbols": ["Au", "Au", "Au", "Au", "Ge", "Au", "Au", "Au", "Au", "Au", "Au", "Au", "Au", "Au", "Au", "Au", "Au", "Au", "Au", "Au", "Au", "Au", "Au", "Au"], "cell": [[5.836459, 0.0, 0.0], [2.91823, 5.054522, 0.0], [-1.459115, 0.84242, 14.296347]], "positions": [[0.010392, -0.017987, 0.008715], [1.416146, 2.541512, 0.006167], [2.932332, 0.041816, 0.001006], [4.369851, 2.539807, 0.007777], [1.448702, 0.855788, 2.376365], [2.799885, 3.192176, 2.400895], [4.584957, 0.857098, 2.401079], [5.716893, 3.573114, 2.397688], [2.928257, 1.667265, 4.784365], [4.335162, 4.226667, 4.781704], [5.846183, 1.729099, 4.783505], [7.286973, 4.225573, 4.775213], [4.370612, 2.541199, 7.171124], [5.828625, 5.066408, 7.159417], [1.454668, 2.539006, 7.153049], [2.911005, 5.067786, 7.152433], [5.8334, 3.382874, 9.526192], [4.372772, 0.854521, 9.525946], [2.907247, 3.383149, 9.526839], [1.448604, 0.855064, 9.527519], [1.451197, 4.226101, 11.906643], [-0.008942, 1.699176, 11.910248], [4.367538, 4.22405, 11.900291], [2.910218, 1.699219, 11.900197]]}}, {"cell": "close-packed stack, one Ge in layer 3 from a fault", "k_mesh": [11, 11, 4], "energy_eV": -307062.7977150727, "stress_GPa": [[0.0939, -0.0004, -0.0088], [-0.0004, 0.0965, 0.0102], [-0.0088, 0.0102, -0.8725]], "total_site_moment_bohr_magnetons": 0.0, "start_made_by": "relaxation in the learned potential PET-OMat", "start_angstrom": {"symbols": ["Au", "Au", "Au", "Au", "Au", "Au", "Au", "Au", "Ge", "Au", "Au", "Au", "Au", "Au", "Au", "Au", "Au", "Au", "Au", "Au", "Au", "Au", "Au", "Au"], "cell": [[5.836459, 0.0, 0.0], [2.91823, 5.054522, 0.0], [-1.459115, 0.84242, 14.296347]], "positions": [[0.003021, -0.023784, -0.027378], [1.46075, 2.502686, -0.008933], [2.923138, -0.027087, -0.002272], [4.381916, 2.502666, -0.002646], [1.478746, 0.784854, 2.365864], [2.883486, 3.345752, 2.365121], [4.399479, 0.848642, 2.369692], [5.84053, 3.344118, 2.395167], [2.922317, 1.658122, 4.766187], [4.280489, 4.014144, 4.760639], [6.038222, 1.656804, 4.762104], [7.20047, 4.354237, 4.762594], [4.39692, 2.464796, 7.155247], [5.800089, 5.023544, 7.156873], [1.475978, 2.530734, 7.160686], [2.91869, 5.025599, 7.132045], [5.836803, 3.342685, 9.544268], [4.379333, 0.811854, 9.526335], [2.923087, 3.343932, 9.5214], [1.457439, 0.813852, 9.522204], [1.465343, 4.184904, 11.903311], [0.007071, 1.658105, 11.902834], [4.376213, 4.185248, 11.90635], [2.91676, 1.658501, 11.900017]]}, "relaxed_by_dft_angstrom": {"symbols": ["Au", "Au", "Au", "Au", "Au", "Au", "Au", "Au", "Ge", "Au", "Au", "Au", "Au", "Au", "Au", "Au", "Au", "Au", "Au", "Au", "Au", "Au", "Au", "Au"], "cell": [[5.836459, 0.0, 0.0], [2.91823, 5.054522, 0.0], [-1.459115, 0.84242, 14.296347]], "positions": [[0.004445, -0.025116, -0.01745], [1.463843, 2.499183, -0.007891], [2.92354, -0.025733, 0.001946], [4.379027, 2.50154, 0.000949], [1.480014, 0.788012, 2.382962], [2.885748, 3.344868, 2.379205], [4.399268, 0.846644, 2.382487], [5.839947, 3.343302, 2.388412], [2.920499, 1.655053, 4.756909], [4.273272, 3.999041, 4.764502], [6.049748, 1.656576, 4.766962], [7.193071, 4.364565, 4.763947], [4.396768, 2.469377, 7.147531], [5.805118, 5.027445, 7.14465], [1.476904, 2.529852, 7.150225], [2.920177, 5.02634, 7.139998], [5.836734, 3.344099, 9.535203], [4.377531, 0.81419, 9.520694], [2.922991, 3.341475, 9.517604], [1.460363, 0.814628, 9.516715], [1.463249, 4.186193, 11.897191], [0.004407, 1.658196, 11.897211], [4.37426, 4.186229, 11.906894], [2.915365, 1.658948, 11.900855]]}}], "run_times": ["r²SCAN equation of state in the DFT code (1 atoms): 14 s on 16 vCPUs (Intel Xeon).", "vibrations with the learned potential PET-OMat (108 atoms): 68 s on 16 vCPUs (Intel Xeon).", "search for sites, and vibrations, with the learned potential PET-OMat (108 atoms): 132 s on 16 vCPUs (AMD EPYC).", "r²SCAN relaxation, 4 runs (24 to 108 atoms): 36 to 155 s each on 16 vCPUs (AMD EPYC).", "r²SCAN relaxation, 4 runs (24 atoms): 57 to 347 s each on 60 vCPUs (AMD EPYC).", "search for states of lower symmetry with the learned potential PET-OMat (24 atoms): 18 s on 16 vCPUs (Intel Xeon)."]}